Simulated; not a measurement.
{"formula": "Ba8AlSn2", "space_group": "C2/m", "property": "electric field gradients and quadrupole couplings", "method": {"name": "r²SCAN", "program": "dft", "known_error": "These runs use the DFT code's usual PAW data, as the ground state did."}, "notes": ["The gradients are for atoms at rest. Vzz is the tensor's principal value of largest size. A coupling is the size of eQVzz/h, for the isotope's tabulated quadrupole moment Q (Stone, IAEA, INDC(NDS)-0833, 2021). A site's number counts its element's sites in the structure's order.", "Spin–orbit coupling is left out, which can move the gradients at and beside Sn. In our tests it moved some heavy elements' by next to nothing, and Bi's in Bi₂Se₃ by over half.", "The gradients are those of the magnetic state, whose order, uneven filling of the orbitals or slight distortion can give a site a gradient or an asymmetry that the structure's symmetry forbids. Where it makes a site's atoms differ, the largest is given. An NQR line leaves out the hyperfine field of that order, which would split it."], "caution": "Some of these results are doubtful; see the notes after them.", "values": {"sites": {"Ba1": {"Vzz_1e21_V_per_m2": -6.0, "asymmetry": 0.91, "isotope": "137Ba", "quadrupole_coupling_size_MHz": 34.3, "highest_NQR_line_MHz": 19.3}, "Ba2": {"Vzz_1e21_V_per_m2": -4.88, "asymmetry": 0.58, "isotope": "137Ba", "quadrupole_coupling_size_MHz": 27.8, "highest_NQR_line_MHz": 14.7}, "Ba3": {"Vzz_1e21_V_per_m2": 1.81, "asymmetry": 0.57, "isotope": "137Ba", "quadrupole_coupling_size_MHz": 10.3, "highest_NQR_line_MHz": 5.42}, "Ba4": {"Vzz_1e21_V_per_m2": 4.77, "asymmetry": 0.01, "isotope": "137Ba", "quadrupole_coupling_size_MHz": 27.2, "highest_NQR_line_MHz": 13.6}, "Al": {"Vzz_1e21_V_per_m2": 0.67, "asymmetry": 0.27, "Vzz_axis": "towards a neighbouring Ba", "isotope": "27Al", "quadrupole_coupling_size_MHz": 2.38, "highest_NQR_line_MHz": 0.704}, "Sn": {"Vzz_1e21_V_per_m2": -4.52, "asymmetry": 0.68}}}, "structure": {"cell": {"a": 21.688, "b": 5.953, "c": 8.167, "beta": 104.13}, "sites": [["Ba", "4i", 0.0932, 0, 0.4413], ["Ba", "4i", 0.1609, 0, 0.9532], ["Ba", "4i", 0.2921, 0, 0.695], ["Ba", "4i", 0.4682, 0, 0.2025], ["Al", "2a", 0, 0, 0], ["Sn", "4i", 0.3076, 0, 0.2796]], "relaxed_in": "r²SCAN", "starting_structure": "a calculated one from the Alexandria database"}, "ground_state": {"method": "r²SCAN", "program": "dft", "energy_above_hull_meV_per_atom": null, "magnetic_order": "antiferromagnetic"}, "notes_on_the_results": {"notes": ["By Löwdin's projections in the DFT code, Al's p orbital along the axis of Vzz holds 0.78 electrons, and the two across it 0.80 each on average. These counts move charge from anions to cations, so they compare only between sites with like neighbours, and to about 0.03 electron. In our tests an imbalance of under 0.2 electron followed the gradient poorly.", "At Ba1, Ba2, Ba3, Ba4 and Sn, a coarser mesh of k-points may change the gradient by up to a quarter, or by 0.04 × 10²¹ V/m² where it is small.", "Where the asymmetry is near 1, Vzz's sign and axis say little.", "The remaining notes are on the crystal's structure and ground state.", "DFT often gives a metal weak moments that the real one lacks, so this one's may not be real.", "We don't give the energy above the hull, which is in doubt."]}, "run_times": {"this_property": ["r²SCAN single point with electric field gradients (22 atoms, 192 k-points, spin-polarised): 5.6 min on 16 vCPUs (Intel Xeon).", "r²SCAN single point with electric field gradients on a coarser k-mesh as a check (22 atoms, 100 k-points, spin-polarised): 1.7 min on 16 vCPUs (Intel Xeon).", "r²SCAN single point (22 atoms, 100 k-points, spin-polarised): 12 min on 16 vCPUs (AMD EPYC).", "r²SCAN single point (22 atoms, 100 k-points, spin-polarised): 11 min on 32 vCPUs (AMD EPYC).", "r²SCAN single point, with its SCF unconverged (22 atoms, 100 k-points, spin-polarised): 10 min on 16 vCPUs (AMD EPYC).", "Together these used 14 vCPU-hours."]}}